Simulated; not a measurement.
{"formula": "Ba8Bi4O17", "space_group": "I4mm", "property": "spin–orbit splittings at the band edges", "method": {"name": "r²SCAN with spin–orbit coupling", "program": "dft", "known_error": "In our tests on 11 semiconductors with no atom heavier than tellurium, r²SCAN's split-off energies were typically 5% under the measured ones (in Carrier and Wei, arXiv:cond-mat/0403409), while its gaps are usually too narrow, and its spin splittings have had only one test against measurement (Sakano et al., arXiv:1205.3005)."}, "notes": ["The bands, and so the gap, were made self-consistent with spin–orbit coupling, with no atom moved.", "Coordinates of k are in the reciprocal axes of the conventional cell.", "The remaining notes are on the crystal's structure and ground state.", "The gap in r²SCAN is typically 20 to 30% too narrow, by our tests."], "values": {"r²SCAN_gap_without_the_coupling_eV": 1.2, "r²SCAN_gap_with_the_coupling_eV": 1.14, "valence_top_at": "near k = (0.5, 0.5, 0.33)", "conduction_bottom_at": "near k = (0.51, 0, 0.3)", "valence_spin_splitting_meV": 0, "valence_spin_splitting_coefficient_α_eV_Å": 0.16, "conduction_spin_splitting_meV": 7, "conduction_spin_splitting_coefficient_α_eV_Å": 0.23}, "structure": {"cell": {"a": 6.312, "c": 26.973}, "sites": [["Ba", "2a", 0, 0, 0], ["Ba", "2a", 0, 0, 0.3457], ["Ba", "4b", 0, 0.5, 0.0839], ["Ba", "4b", 0, 0.5, 0.2405], ["Ba", "4b", 0, 0.5, 0.4287], ["Bi", "2a", 0, 0, 0.1732], ["Bi", "2a", 0, 0, 0.5128], ["Bi", "2a", 0, 0, 0.6718], ["Bi", "2a", 0, 0, 0.8487], ["O", "2a", 0, 0, 0.0978], ["O", "2a", 0, 0, 0.2511], ["O", "2a", 0, 0, 0.4376], ["O", "2a", 0, 0, 0.5955], ["O", "2a", 0, 0, 0.7727], ["O", "8c", 0.2204, 0.2204, 0.8728], ["O", "8c", 0.2323, 0.2323, 0.5187], ["O", "8c", 0.2417, 0.2417, 0.1789]], "relaxed_in": "r²SCAN", "starting_structure": "a calculated one from the Materials Project"}, "ground_state": {"method": "r²SCAN", "program": "dft", "energy_above_hull_meV_per_atom": 45, "magnetic_order": "none"}, "notes_on_the_results": {"notes": ["Without the coupling, neither edge is a threefold level that lies clear of the other bands, so no split-off energy is given.", "Spins at the valence edge: the band's two branches lie within 1 meV of each other. Near the zone-boundary point k = (0.5, 0.5, 0) they part by 2αk, with a linear coefficient α of 0.16 eV Å across [0 0 1] and next to nothing along it. The spins circle round the point at right angles to k, in Rashba's pattern. Their component along any one axis makes up at most 53% of their squared length, with each direction of k weighted by its splitting squared. Rashba's pattern makes up 100% of the spins' squared length, with the same weights.", "Spins at the conduction edge: the band's two branches lie 6.7 meV apart. The edge lies 0.047 Å⁻¹ from the zone-boundary point k = (0.5, 0, 0.5), where time reversal makes them meet, and 2.0 meV lower than the band there. Near that point they part by 2αk, with a linear coefficient α of 0.23 eV Å roughly along [1 0 0] and next to nothing across it. The edge's offset is partly in a direction with less splitting, and parts the levels only as 0.015 Å⁻¹ would at the largest α. The spins keep mostly to one axis, along [0 1 0]. Their component along it makes up 98% of their squared length, with each direction of k weighted by its splitting squared. The points that are equivalent to it, or nearly, have other axes, and over them all the share is 50%. Rashba's pattern makes up 63% of the spins' squared length, with the same weights.", "The remaining notes are on the crystal's structure and ground state.", "Another structure of this formula, one from the Materials Project in space group Cm, lies 35 meV per atom below the crystal."]}, "run_times": {"this_property": ["r²SCAN+SOC single point with band energies (29 atoms, 25 k-points, with a search for the band edges over many further k-points): 2.4 min on 16 vCPUs (AMD EPYC)."]}}